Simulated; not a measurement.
{"formula": "La2GdMg3Rh2Pt", "space_group": "Amm2", "property": "plasma frequency and Fermi velocity", "method": {"name": "r²SCAN", "program": "The DFT code and BoltzTraP2 26.3.1", "known_error": "In our tests on 28 metals, its plasma frequencies missed the measured ones by 13% in the median and were mostly too high, most of all in the magnets Fe and FeSn, at 1.7 and 2.6 times the measured."}, "notes": ["BoltzTraP2 interpolated the bands from 3224 irreducible k-points. The sums over the Fermi surface are at 300 K, without spin–orbit coupling. The plasma frequency is Drude's, unscreened. All electrons are taken to have one mean free path λ, which isn't calculated. Correlations that make electrons heavier are left out.", "These are the figures of the magnetic order that is given, and can change much with that order.", "The remaining notes are on the crystal's structure and ground state.", "r²SCAN can choose the wrong magnetic order in a metal."], "caution": "The crystal's structure or ground state is in some doubt; see the notes after the results.", "structure": {"cell": {"a": 4.107, "b": 13.163, "c": 7.41}, "sites": [["La", "4d", 0, 0.2099, 0], ["Gd", "2a", 0, 0, 0.3724], ["Mg", "2b", 0.5, 0, 0.0294], ["Mg", "4e", 0.5, 0.1161, 0.6643], ["Rh", "4e", 0.5, 0.1646, 0.2839], ["Pt", "2a", 0, 0, 0.78]], "relaxed_in": "r²SCAN", "starting_structure": "a calculated one from the Open Quantum Materials Database"}, "values": {"plasma_frequency_eV": 2.91, "rms_fermi_velocity_1e5_m_per_s": 3.61, "resistivity_times_mean_free_path_1e-16_ohm_m2": 22.7, "lowest_plasma_frequency_eV": 2.53, "highest_plasma_frequency_eV": 3.4, "resistivity_times_mean_free_path_along_best_axis_1e-16_ohm_m2": 16.6, "resistivity_times_mean_free_path_along_worst_axis_1e-16_ohm_m2": 30.4, "spin_polarisation_of_current_percent": -6}, "ground_state": {"method": "r²SCAN", "program": "dft", "energy_above_hull_meV_per_atom": 4, "magnetic_order": "ferromagnetic", "kind_of_order_is_decided_in_this_method": false}, "notes_on_the_results": {"notes": ["The plasma frequency is 3.40 eV along a, 2.73 along c and 2.53 along b, with a root mean square of 2.91.", "The resistivity times λ is 16.6 × 10⁻¹⁶ Ω m² along a, 25.6 along c and 30.4 along b, with a harmonic mean of 22.7.", "The mean plasma frequency is 2.00 eV for the majority spin and 2.12 eV for the minority spin, which add in squares. In these sums the two spins have 0.29 and 0.26 states per eV and atom, with root-mean-square velocities of 3.40 and 3.83 × 10⁵ m/s. With one relaxation time, the current's spin polarisation is 6%, in favour of the minority spin.", "The remaining notes are on the crystal's structure and ground state.", "The magnetic order is undecided, since the lowest states are too close to rank with confidence."]}, "run_times": {"this_property": ["r²SCAN single point with band energies, 15 runs (9 atoms, 480 k-points, spin-polarised): from 41 s (bands at 70 k-points) to 2.5 min (bands at 609 k-points) on 16 vCPUs (Intel Xeon), summing to 25 min.", "BoltzTraP2, band interpolation and Boltzmann transport, 4 runs (9 atoms, 10 bands): from 4 s (70 irreducible k-points) to 10 s (1,218 irreducible k-points) on 4 vCPUs (Intel Xeon), summing to 25 s.", "BoltzTraP2, band interpolation and Boltzmann transport (9 atoms, 10 bands, 3,224 irreducible k-points): 31 s on 32 vCPUs (AMD EPYC).", "Together these used 7.1 vCPU-hours."]}}